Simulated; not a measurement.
{"formula": "Sr2(Se2O5)(SeO3)", "space_group": "P-1", "property": "band gap under pressure", "method": {"name": "r²SCAN, from cells of slightly less and more volume with the shape and atoms relaxed, at 0 K", "program": "dft", "known_error": "In our tests of r²SCAN on nine mostly stiff crystals without moments, the gap's dE/d ln V was on average 1.0 eV from the measured one and its dE/dP 7 meV per GPa, though a soft crystal's error per GPa can be many times that."}, "notes": ["The remaining notes are on the crystal's structure and ground state.", "The gap in r²SCAN is typically 20 to 30% too narrow, by our tests."], "values": {"gap_slope_with_pressure_meV_per_GPa": -49.4, "gap_slope_with_log_volume_eV": 1.39, "least_direct_gap_slope_with_log_volume_eV": 1.97, "hydrostatic_bulk_modulus_GPa": 28.2}, "structure": {"cell": {"a": 5.728, "b": 8.623, "c": 9.164, "alpha": 93.7, "beta": 96.01, "gamma": 99.6}, "sites": [["Sr", "2i", 0.198, 0.329, 0.0341], ["Sr", "2i", 0.26, 0.5448, 0.6506], ["Se", "2i", 0.2006, 0.1726, 0.4141], ["Se", "2i", 0.2916, 0.9415, 0.8188], ["Se", "2i", 0.3341, 0.6853, 0.2425], ["O", "2i", 0.0251, 0.9737, 0.694], ["O", "2i", 0.043, 0.3055, 0.4743], ["O", "2i", 0.0595, 0.5757, 0.1817], ["O", "2i", 0.2004, 0.7576, 0.8633], ["O", "2i", 0.2598, 0.0606, 0.9601], ["O", "2i", 0.3463, 0.259, 0.2833], ["O", "2i", 0.41, 0.6264, 0.4103], ["O", "2i", 0.4939, 0.417, 0.8565]], "relaxed_in": "r²SCAN", "starting_structure": "a guess, made by putting other elements into another crystal's structure, and relaxing or resizing it with learned potentials"}, "ground_state": {"method": "r²SCAN", "program": "dft", "energy_above_hull_meV_per_atom": 3, "band_gap_eV": 3.96, "magnetic_order": "none"}, "notes_on_the_results": {"notes": ["With 2% less and more volume (steps of 0.02 in ln V), and the shape and atoms relaxed, the pressure changes by +0.58 and −0.54 GPa, which is a bulk modulus of 28.2 GPa. Each 1% of volume changes a by 0.19%, b by 0.67% and c by 0.18%, and the angles too.", "The r²SCAN gap changes by −27 meV when squeezed and by +29 meV when stretched, so dE/d ln V is 1.39 eV and dE/dP is −49.4 meV per GPa.", "The least direct gap changes by −39 meV when squeezed and by +40 meV when stretched, so its dE/d ln V is 1.97 eV and its dE/dP is −69.9 meV per GPa."]}, "run_times": {"this_property": ["r²SCAN relaxation in a fixed cell, 11 runs (26 atoms, 96 k-points): from 43 s (4 steps) to 2.1 min (8 steps) on 16 vCPUs (AMD EPYC), summing to 14 min.", "r²SCAN single point with band energies, 3 runs (26 atoms, 24 k-points, bands at 82 k-points): 19 to 20 s each on 16 vCPUs (AMD EPYC), summing to 59 s.", "Together these used 4.0 vCPU-hours."]}}